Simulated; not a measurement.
{"series": "Ions by the loss of L from MoCl5L (L neutral), in the gas", "what_changes": "the ligand L", "about": "These values are gathered from the members' own records, and the series may have further members that aren't given here. A pair of members is compared in the methods that have both. The methods disagree on it if two put it in opposite orders, each by more than any stated margin, and it's otherwise too close to tell if one is within that margin. Signs are counted likewise. A percentage is null where the mean size is within the margin. Agreement between methods doesn't show that they're right.", "quantities": [{"quantity": "the threshold at 0 K of dissociative ionisation, in eV", "methods_and_checks": ["A threshold is the least energy that an electron has to bring for the parts at rest, with no barrier or resonance calculated, and a negative one means that the step gives out energy. Single points in PySCF, in a triple-zeta basis with diffuse functions (quadruple zeta for CCSD(T)), on ωB97X-D3(BJ) structures, with a shared spin–orbit shift and, unless the value is vertical, zero-point energy. A member may never have been made. Each ion has the lowest form that any start reached. Other isomers weren't searched for, and may lie lower. The check that follows covers only the members that are marked as within it. On 16 measured thresholds of dissociative ionisation (of halomethanes, three hydrides and three carbonyls), ωB97M-V is off by a mean of 0.25 eV (2.1%), which passes the limit of 3% that was set beforehand, as do its trends."], "members": [{"member": "e⁻ + MoCl5(AsH3) → MoCl5⁺ + AsH3 + 2 e⁻ (L = AsH3, arsine)", "ωB97M-V": 9.88, "PBE0-D3(BJ)": 9.66, "r²SCAN-D4": 9.23, "B2GP-PLYP-D3(BJ)": 9.5}, {"member": "e⁻ + MoCl5(NHMe2) → MoCl5⁺ + HNMe2 + 2 e⁻ (L = NHMe2, dimethylamine)", "note": "ωB97M-V lies 0.33 eV outside the other functionals' range for this value, so the main value is unsure. In smaller compounds of transition metals where it did so, CCSD(T) usually lay towards the others.", "ωB97M-V": 10.65, "PBE0-D3(BJ)": 10.32, "r²SCAN-D4": 10.01, "B2GP-PLYP-D3(BJ)": 10.15}, {"member": "e⁻ + MoCl5(NMe3) → MoCl5⁺ + NMe3 + 2 e⁻ (L = NMe3, trimethylamine)", "note": "ωB97M-V lies 0.33 eV outside the other functionals' range for this value, so the main value is unsure. In smaller compounds of transition metals where it did so, CCSD(T) usually lay towards the others.", "ωB97M-V": 10.36, "PBE0-D3(BJ)": 10.03, "r²SCAN-D4": 9.72, "B2GP-PLYP-D3(BJ)": 9.9}, {"member": "e⁻ + MoCl5(py) → MoCl5⁺ + pyridine + 2 e⁻ (L = py, pyridine)", "ωB97M-V": 10.57, "PBE0-D3(BJ)": 10.29, "r²SCAN-D4": 9.99, "B2GP-PLYP-D3(BJ)": 10.12}, {"member": "e⁻ + MoCl5(OMe2) → MoCl5⁺ + Me2O + 2 e⁻ (L = OMe2, dimethyl ether)", "note": "ωB97M-V lies 0.36 eV outside the other functionals' range for this value, so the main value is unsure. In smaller compounds of transition metals where it did so, CCSD(T) usually lay towards the others.", "ωB97M-V": 10.13, "PBE0-D3(BJ)": 9.77, "r²SCAN-D4": 9.52, "B2GP-PLYP-D3(BJ)": 9.6}, {"member": "e⁻ + MoCl5(thf) → MoCl5⁺ + THF + 2 e⁻ (L = thf, tetrahydrofuran)", "note": "ωB97M-V lies 0.35 eV outside the other functionals' range for this value, so the main value is unsure. In smaller compounds of transition metals where it did so, CCSD(T) usually lay towards the others.", "ωB97M-V": 10.35, "PBE0-D3(BJ)": 10.01, "r²SCAN-D4": 9.76, "B2GP-PLYP-D3(BJ)": 9.85}, {"member": "e⁻ + MoCl5(SMe2) → MoCl5⁺ + Me2S + 2 e⁻ (L = SMe2, dimethyl sulfide)", "ωB97M-V": 10.29, "PBE0-D3(BJ)": 10.08, "r²SCAN-D4": 9.74, "B2GP-PLYP-D3(BJ)": 9.87}], "agreement": {"margin": 0.05, "all methods": {"on_each_member's_sign": {"agree": 7, "disagree": 0}, "on_each_pair's_order": {"agree": 17, "disagree": 1, "too_close_to_tell": 3}}, "PBE0-D3(BJ) against ωB97M-V": {"on_each_member's_sign": {"agree": 7, "disagree": 0}, "on_each_pair's_order": {"agree": 17, "disagree": 1, "too_close_to_tell": 3}, "mean_difference": -0.296, "mean_absolute_difference_as_percent_of_the_mean_size": 2.9, "mean_absolute_difference_in_changes_between_members_as_percent_of_their_mean_size": 22.7}, "r²SCAN-D4 against ωB97M-V": {"on_each_member's_sign": {"agree": 7, "disagree": 0}, "on_each_pair's_order": {"agree": 17, "disagree": 0, "too_close_to_tell": 4}, "mean_difference": -0.609, "mean_absolute_difference_as_percent_of_the_mean_size": 5.9, "mean_absolute_difference_in_changes_between_members_as_percent_of_their_mean_size": 14.4}, "B2GP-PLYP-D3(BJ) against ωB97M-V": {"on_each_member's_sign": {"agree": 7, "disagree": 0}, "on_each_pair's_order": {"agree": 17, "disagree": 0, "too_close_to_tell": 4}, "mean_difference": -0.463, "mean_absolute_difference_as_percent_of_the_mean_size": 4.5, "mean_absolute_difference_in_changes_between_members_as_percent_of_their_mean_size": 20.2}}}, {"quantity": "the threshold at 0 K of dissociative attachment, with the electron on what remains, in eV", "methods_and_checks": ["A threshold is the least energy that an electron has to bring for the parts at rest, with no barrier or resonance calculated, and a negative one means that the step gives out energy. Single points in PySCF, in a triple-zeta basis with diffuse functions (quadruple zeta for CCSD(T)), on ωB97X-D3(BJ) structures, with a shared spin–orbit shift and, unless the value is vertical, zero-point energy. A member may never have been made. Each ion has the lowest form that any start reached. Other isomers weren't searched for, and may lie lower. Thresholds of attachment aren't checked against measurements."], "members": [{"member": "e⁻ + MoCl5(AsH3) → MoCl5⁻ + AsH3 (L = AsH3, arsine)", "note": "ωB97M-V lies 0.37 eV outside the other functionals' range for this value, so the main value is unsure. In smaller compounds of transition metals where it did so, CCSD(T) usually lay towards the others.", "ωB97M-V": -3.98, "PBE0-D3(BJ)": -3.61, "r²SCAN-D4": -3.54, "B2GP-PLYP-D3(BJ)": -3.36}, {"member": "e⁻ + MoCl5(NHMe2) → MoCl5⁻ + HNMe2 (L = NHMe2, dimethylamine)", "ωB97M-V": -3.21, "PBE0-D3(BJ)": -2.95, "r²SCAN-D4": -2.76, "B2GP-PLYP-D3(BJ)": -2.71}, {"member": "e⁻ + MoCl5(NMe3) → MoCl5⁻ + NMe3 (L = NMe3, trimethylamine)", "ωB97M-V": -3.5, "PBE0-D3(BJ)": -3.24, "r²SCAN-D4": -3.05, "B2GP-PLYP-D3(BJ)": -2.96}, {"member": "e⁻ + MoCl5(py) → MoCl5⁻ + pyridine (L = py, pyridine)", "note": "ωB97M-V lies 0.31 eV outside the other functionals' range for this value, so the main value is unsure. In smaller compounds of transition metals where it did so, CCSD(T) usually lay towards the others.", "ωB97M-V": -3.29, "PBE0-D3(BJ)": -2.98, "r²SCAN-D4": -2.78, "B2GP-PLYP-D3(BJ)": -2.74}, {"member": "e⁻ + MoCl5(OMe2) → MoCl5⁻ + Me2O (L = OMe2, dimethyl ether)", "ωB97M-V": -3.73, "PBE0-D3(BJ)": -3.49, "r²SCAN-D4": -3.25, "B2GP-PLYP-D3(BJ)": -3.26}, {"member": "e⁻ + MoCl5(thf) → MoCl5⁻ + THF (L = thf, tetrahydrofuran)", "ωB97M-V": -3.5, "PBE0-D3(BJ)": -3.26, "r²SCAN-D4": -3.01, "B2GP-PLYP-D3(BJ)": -3.01}, {"member": "e⁻ + MoCl5(SMe2) → MoCl5⁻ + Me2S (L = SMe2, dimethyl sulfide)", "note": "ωB97M-V lies 0.38 eV outside the other functionals' range for this value, so the main value is unsure. In smaller compounds of transition metals where it did so, CCSD(T) usually lay towards the others.", "ωB97M-V": -3.56, "PBE0-D3(BJ)": -3.19, "r²SCAN-D4": -3.03, "B2GP-PLYP-D3(BJ)": -2.99}], "agreement": {"margin": 0.05, "all methods": {"on_each_member's_sign": {"agree": 7, "disagree": 0}, "on_each_pair's_order": {"agree": 17, "disagree": 1, "too_close_to_tell": 3}}, "PBE0-D3(BJ) against ωB97M-V": {"on_each_member's_sign": {"agree": 7, "disagree": 0}, "on_each_pair's_order": {"agree": 17, "disagree": 1, "too_close_to_tell": 3}, "mean_difference": 0.293, "mean_absolute_difference_as_percent_of_the_mean_size": 8.3, "mean_absolute_difference_in_changes_between_members_as_percent_of_their_mean_size": 21.5}, "r²SCAN-D4 against ωB97M-V": {"on_each_member's_sign": {"agree": 7, "disagree": 0}, "on_each_pair's_order": {"agree": 17, "disagree": 0, "too_close_to_tell": 4}, "mean_difference": 0.479, "mean_absolute_difference_as_percent_of_the_mean_size": 13.5, "mean_absolute_difference_in_changes_between_members_as_percent_of_their_mean_size": 13.2}, "B2GP-PLYP-D3(BJ) against ωB97M-V": {"on_each_member's_sign": {"agree": 7, "disagree": 0}, "on_each_pair's_order": {"agree": 17, "disagree": 0, "too_close_to_tell": 4}, "mean_difference": 0.534, "mean_absolute_difference_as_percent_of_the_mean_size": 15.1, "mean_absolute_difference_in_changes_between_members_as_percent_of_their_mean_size": 20.3}}}]}